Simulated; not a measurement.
{"formula": "Ca2Ag5Zn", "space_group": "Cmcm", "property": "optical response and colour of a metal", "method": {"name": "r²SCAN", "program": "dft", "known_error": "In our tests on 21 metals, its reflectance near 633 nm missed the measured one by 4 percentage points in the median, but by 19 to 28 in copper, TiN and AuAl₂, and in an earlier test by 38 in VN."}, "notes": ["The spectrum is that of independent particles, without local fields or spin–orbit coupling. The free electrons' damping isn't calculated, but taken as 0.1 eV. The transitions between bands are smeared by 0.1 eV, and their lifetimes, which would smooth peaks and dips, are left out.", "A reflectance is a flat surface's at normal incidence, and the colour is that of its mirror reflection in daylight. They and ε are means over polarisations. The film is free-standing and has that mean ε, and the sunlight is AM1.5G. The sphere is far smaller than the wavelength, and a value for a range is a mean over photon energy.", "r²SCAN puts the filled d bands of Ag too high, so any transitions from them begin too low, in a true metal by some tenths of an eV.", "The lowest plasmon is taken as the first energy at which ε₁ rises through zero with an ε₂ under 2, or under 5 if that zero is sharp. The strongest peak of energy loss can lie far higher. Over 8 eV ε₁ often grazes zero, so the plasmon can be many eV wide, and another zero could have counted. Its energy hasn't been tested against measurement."], "structure": {"cell": {"a": 4.36, "b": 16.645, "c": 9.673}, "sites": [["Ca", "4a", 0, 0, 0], ["Ca", "4c", 0, 0.1965, 0.25], ["Ag", "4c", 0, 0.394, 0.25], ["Ag", "8f", 0, 0.1932, 0.6061], ["Ag", "8f", 0, 0.3612, 0.5366], ["Zn", "4c", 0, 0.5483, 0.25]], "relaxed_in": "r²SCAN", "starting_structure": "a calculated one from the Alexandria database"}, "values": {"unscreened_plasma_energy_of_free_electrons_eV": 4.41, "least_unscreened_plasma_energy_over_polarisations_eV": 3.38, "polarisation_of_plasmon_and_onset": "along c", "lowest_plasmon_eV": 8.12, "interband_onset_eV": null, "reflectance_percent": {"450 nm": 78, "550 nm": 81, "633 nm": 80, "650 nm": 80}, "permittivity_at_633_nm": {"ε1": -17, "ε2": 10}, "interband_ε2": {"0.5 eV": 104, "0.75 eV": 64, "1 eV": 41, "1.25 eV": 31, "1.5 eV": 20, "2 eV": 9.4, "3 eV": 2.6, "5 eV": 3.8}, "plasmonic_quality_−ε1/ε2_at_633_nm": 1.7, "colour_CIELAB": {"L*": 92, "a*": -1, "b*": 2, "C*": 2}, "sunlight_absorbed_by_an_opaque_piece_percent": 22, "daylight_through_a_10_nm_film_percent": 38, "width_of_hyperbolic_range_eV": 0.0, "absorption_of_a_small_sphere_in_water_um2_per_um3": {"400 to 700 nm": 30, "700 to 1350 nm": 3.0}, "mean_interband_ε2_from_800_to_2500_nm": 48}, "ground_state": {"method": "r²SCAN", "program": "dft", "energy_above_hull_meV_per_atom": 64, "magnetic_order": "none"}, "notes_on_the_results": {"notes": ["The free electrons' plasma energy is 4.41 eV (4.5 along a, 3.4 along b and 5.2 along c). The plasmon is given for light polarised along c, where the crystal conducts best. That polarisation's ε₁ first rises through zero at 3.88 eV, but with an ε₂ of 2.3 that is too damped to count as a plasmon. With such a loss a zero counts only if its width is under a fifth of its energy, and this one's width is 1.09 eV. The lowest zero that is sharp, or has little loss, is the plasmon at 8.12 eV. By axis, the lowest plasmons are: none under 8 eV (a zero at 4.23 eV is too damped) along a, 4.18 eV (a zero at 0.40 eV is too damped) along b and none under 8 eV (a zero at 3.88 eV is too damped) along c.", "Up to 8 eV, the mean ε₂ of the transitions between bands has a local peak of 4.2 at 5.6 eV. For light polarised along c, the ε₂ of the transitions between bands is already over 1 at 0.3 eV, the lowest energy that is looked at, so no onset is given. A clear window, in which it stays under 1 just above the plasmon, is looked for only where the plasmon lies under 5 eV.", "At 633 nm, depending on the polarisation, it reflects 76% along a, 80% along b and 85% along c, a contrast of 9 points.", "Between 0.5 and 5 eV, a small sphere of it in water absorbs with its most prominent peak at 3.38 eV, where its cross-section for each volume is 165 μm² per μm³ and ε is −3.4 + 2.0i for the polarisation that absorbs most. The sphere's plasmon needs ε₁ near −3.5 and a small ε₂.", "From 4.76 eV to 5.62 eV, ε₁ is negative for one polarisation and positive for another, and that is the widest of several such stretches. But to count as hyperbolic it has to be larger in size than ε₂ in both, and no such range is 0.05 eV wide. Within that stretch it comes nearest at 5.42 eV, where ε is 0.03 + 3.7i along a, 0.69 + 4.4i along b and −0.71 + 4.4i along c."]}, "run_times": {"this_property": ["r²SCAN single point with independent-particle optics (16 atoms, 192 k-points, 96-point k-mesh for the optics, 249 bands, k·p interpolation between the k-points): 79 s on 16 vCPUs (Intel Xeon)."]}}